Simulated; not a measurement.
{"material": "amorphous SiO₂/largely crystalline HfO₂ with an oxide layer of 50% Na and 50% Tc, at 10.9×10¹⁴ cations/cm²", "family": "thinner and thicker dipole layers between amorphous silica and largely crystalline hafnia", "design": {"dopant": "Na", "codopant": "Tc", "share": 50, "cations": 12}, "added_cations_1e14_per_cm2": {"Na": 5.44, "Tc": 5.44}, "method": "Learned potentials made this structure. NEP89 quenched the two films, and PET-MAD relaxed them, and then, with every mass set to 25 u, melted the middle of the stack at 5000 K, held it at 3200 K for 4.5 ps, cooled it to 1400 K in 9 ps and then to 100 K, and relaxed it. r²SCAN at 500 eV (PAW, Γ point, dipole correction) then relaxed it for up to 12 steps, towards 0.12 eV/Å. Atoms tagged 0 stayed where the potentials put them, and those tagged 2 moved as one body. The undoped stacks' and crystalline oxides' values were calculated beforehand in the DFT code, with the same PAW files. A threshold shift is the vacuum step of a blank, which is the same stack with a layer of HfO₂, less this stack's. In trials with Tc alone, at eight cations a cell, no chain of bonds joined the silica to the hafnia in 8 of 11 cells. The shift of such a cell is that of two separate faces with the oxide between them, and not of a bonded gate stack. The blank's layer has as many cations as this one. What HSE06 adds to the blank is taken from a blank with eight. No cell was tested for whether bonds still join the silica to the hafnia.", "check_against_measurements": "At this dose the method failed its check. With La, Al and Y, mean shifts from the blank were 0.37 V off, where predicting no shift gives 0.29, though the three came out in the measured order. From the stack with no layer, which wasn't the check's zero, they were 0.20 V off. The measured values were interpolated or scaled from other doses, and the other elements and quantities are unchecked at this one. No measured shift was compared for Na. No measured shift was compared for Tc.", "limits": "There is no silicon channel, gate metal or fixed charge, and the layer was put at the interface by hand. The potentials have no explicit long-range electrostatics. PET-MAD's energies favour large dipoles more than r²SCAN's do, so it probably exaggerates differences between layers. The slab's free faces can set its gap. The melt's height is fixed by an assumed volume for each oxide, which the added thickness mostly repeats.", "note": "This is one small glass. Its step scatters from glass to glass by 0.6 to 1.2 V, depending on the layer, so only the mean of many is a prediction. A state's shares are as the DFT code divides it among the atoms, and another division would give other shares.", "zero_of_the_shifts": "The blank only adds HfO₂ to HfO₂, which should shift nothing, yet its vacuum step lies 0.41 ± 0.05 V from that of the stack with no layer, for an unknown cause. So the zero of these shifts is unsure by about that much, and those from the blank were mostly more negative than the measured ones.", "r2SCAN": {"vacuum_step_hafnia_less_silica_eV": -0.608, "slab_gap_eV": 1.291, "highest_filled_state_shares": {"Si": 0.0, "O": 0.95, "Hf": 0.05, "Na": 0.0, "Tc": 0.0}, "lowest_empty_state_shares": {"Si": 0.0, "O": 0.47, "Hf": 0.01, "Na": 0.01, "Tc": 0.51}, "threshold_shift_V": -1.62, "largest_force_left_eV_per_angstrom": 1.35, "dopants": {"Na": {"effective_coordination_number": 5.15, "oxygen_bond_angstrom": 2.389, "share_of_its_oxygens_on_Si": 0.07, "share_of_its_oxygens_on_Hf": 0.5}, "Tc": {"effective_coordination_number": 4.05, "oxygen_bond_angstrom": 1.744, "share_of_its_oxygens_on_Si": 0.04, "share_of_its_oxygens_on_Hf": 0.43}}, "Si_O_Si_bridges": 47, "oxygens_on_one_Si": 2, "O_O_bonds": 0}, "structure_from_the_learned_potentials": {"cell_angstrom": [10.5, 10.5, 32.0], "elements": "Si O O O O O O Si O Si O O Si O Si Si O O O O O O O Si O Si Si Si O Si O O Si O Si O O O Si Si O O O O O O Si Si O O O O O O Si Si O O O O O Si Si O O O O Si O Si O Si O Hf Hf O Hf Hf Hf O O Hf Hf O O Hf Hf O Hf O O O O O O O Hf O Hf Hf O O O Hf O O O O O O Hf O O Hf O O O Hf O O O Hf O O O Hf O Hf O O O O O O O Hf Hf O Hf Hf O O O O Na O O O O O O O Na O O Tc O O O O Tc O Na O Tc Tc O Na Tc O O O O O O O Tc Na O Na", "tags": "000101010101000101100110101010011100000101101001111000110010110010111110122221212221221211212122211112212211221111111222222112211121212112212111111111111111111111111111111111111111", "positions_angstrom": [[4.192, 7.309, 6.183], [10.113, 2.678, 6.859], [5.676, 0.878, 5.061], [4.625, 3.828, 11.54], [7.445, 2.252, 6.567], [4.369, 6.495, 12.255], [2.158, 2.069, 6.338], [5.542, 7.516, 12.845], [2.629, 6.923, 5.956], [1.406, 2.568, 13.326], [1.363, 6.406, 8.284], [2.734, 5.422, 10.473], [7.486, 5.762, 8.518], [6.693, 7.176, 8.404], [5.198, 10.013, 5.88], [8.125, 0.336, 9.679], [8.448, 8.192, 6.317], [7.765, 5.463, 10.083], [9.168, 7.573, 11.168], [10.499, 6.681, 5.916], [5.989, 3.708, 5.193], [0.707, 0.991, 10.024], [1.252, 7.656, 10.408], [3.377, 1.341, 7.133], [0.433, 9.475, 11.993], [1.363, 6.176, 6.656], [0.047, 0.448, 11.413], [5.959, 2.256, 5.944], [2.565, 2.614, 10.765], [1.162, 3.162, 7.019], [6.44, 9.789, 6.902], [8.967, 5.218, 12.404], [1.426, 6.134, 9.865], [6.609, 0.309, 10.247], [8.837, 1.728, 7.164], [5.156, 6.067, 5.824], [8.263, 9.516, 8.72], [6.666, 4.734, 7.564], [5.213, 7.354, 9.021], [0.085, 5.25, 12.233], [4.788, 8.552, 5.277], [4.483, 0.893, 11.397], [5.056, 5.959, 9.818], [4.737, 2.256, 7.044], [5.516, 9.151, 12.326], [1.644, 3.34, 8.575], [6.424, 5.077, 5.97], [5.376, 10.008, 10.937], [5.44, 7.63, 14.399], [3.013, 2.368, 13.143], [0.868, 4.071, 13.02], [8.926, 6.031, 7.834], [8.643, 1.626, 8.772], [3.774, 10.405, 6.55], [3.829, 2.377, 11.715], [8.171, 6.286, 11.438], [4.245, 7.67, 7.781], [7.83, 5.786, 5.469], [5.014, 8.754, 9.913], [1.404, 4.589, 6.333], [0.571, 6.75, 12.73], [0.207, 7.916, 11.613], [8.938, 6.659, 6.324], [8.978, 0.225, 6.552], [0.458, 1.506, 12.564], [2.813, 1.052, 8.631], [0.283, 5.206, 10.596], [1.861, 1.997, 9.5], [8.981, 0.353, 11.054], [4.214, 5.383, 11.09], [6.887, 6.872, 12.177], [8.029, 9.513, 7.109], [0.806, 9.578, 23.238], [9.561, 1.498, 26.512], [4.313, 9.331, 25.411], [0.814, 7.892, 26.936], [6.062, 1.496, 26.513], [9.572, 5.831, 22.892], [9.561, 6.747, 26.511], [5.042, 8.485, 18.85], [2.563, 8.214, 25.119], [7.811, 9.334, 25.414], [2.563, 6.744, 26.508], [4.448, 1.319, 15.236], [0.809, 5.451, 26.878], [0.812, 4.08, 25.41], [7.888, 3.062, 21.621], [7.807, 5.454, 26.884], [0.869, 3.073, 21.663], [0.856, 1.595, 23.061], [7.813, 2.646, 26.938], [7.823, 4.358, 23.269], [6.062, 2.966, 25.123], [0.413, 4.127, 16.856], [7.813, 7.895, 26.939], [4.312, 7.892, 26.937], [7.811, 4.084, 25.412], [0.324, 1.479, 17.651], [6.034, 5.827, 22.9], [6.0, 0.357, 22.78], [7.833, 9.545, 23.234], [2.562, 2.964, 25.117], [4.31, 2.643, 26.937], [2.611, 0.43, 22.787], [7.807, 0.204, 26.887], [9.55, 0.244, 24.927], [5.91, 2.794, 17.08], [5.081, 0.462, 18.683], [0.815, 2.642, 26.936], [2.558, 0.24, 24.926], [0.932, 8.418, 21.452], [2.339, 7.096, 21.174], [8.898, 5.465, 18.486], [4.242, 3.126, 21.652], [9.62, 1.921, 21.286], [7.52, 0.586, 18.791], [7.771, 1.541, 22.98], [0.813, 9.33, 25.41], [9.561, 8.218, 25.123], [6.057, 0.243, 24.927], [0.809, 0.201, 26.88], [4.312, 4.081, 25.41], [2.559, 5.49, 24.925], [6.217, 9.584, 21.218], [2.563, 1.951, 21.145], [6.062, 6.744, 26.512], [6.056, 5.493, 24.925], [2.583, 5.906, 22.753], [2.439, 10.075, 17.141], [6.523, 9.388, 16.779], [4.313, 0.201, 26.882], [0.714, 6.959, 23.037], [6.063, 8.217, 25.123], [4.348, 4.339, 23.298], [9.55, 5.494, 24.926], [6.302, 2.124, 19.063], [9.571, 0.459, 22.818], [9.562, 2.968, 25.123], [2.562, 1.494, 26.51], [7.817, 8.445, 21.369], [4.312, 5.45, 26.881], [0.152, 8.738, 16.44], [7.811, 6.932, 22.776], [2.358, 9.807, 21.172], [4.479, 6.572, 16.003], [0.914, 6.248, 18.889], [4.399, 6.848, 22.828], [6.022, 1.898, 21.133], [9.749, 6.897, 20.828], [4.304, 9.676, 23.296], [6.286, 5.506, 18.106], [7.711, 3.33, 19.637], [2.514, 4.455, 18.838], [7.681, 8.617, 19.215], [2.576, 4.411, 21.382], [4.376, 2.681, 16.248], [6.36, 6.718, 20.622], [4.328, 1.636, 22.986], [9.538, 9.557, 21.267], [0.923, 8.858, 19.126], [5.553, 5.439, 19.619], [4.142, 4.128, 15.384], [2.856, 0.57, 19.238], [0.75, 4.363, 23.26], [6.336, 9.542, 18.455], [0.092, 2.554, 16.348], [9.528, 4.521, 21.356], [4.224, 8.376, 21.12], [1.497, 8.688, 17.458], [3.092, 2.546, 17.382], [5.986, 4.483, 21.368], [2.484, 7.345, 17.046], [8.989, 2.453, 15.873], [4.039, 6.143, 19.387], [4.747, 3.656, 19.506], [1.202, 2.236, 14.927], [10.12, 5.429, 19.611], [5.53, 9.81, 14.732], [0.456, 3.824, 19.598], [9.638, 0.269, 19.298]]}, "structure_after_r2SCAN": {"cell_angstrom": [10.5, 10.5, 32.0], "elements": "Si O O O O O O Si O Si O O Si O Si Si O O O O O O O Si O Si Si Si O Si O O Si O Si O O O Si Si O O O O O O Si Si O O O O O O Si Si O O O O O Si Si O O O O Si O Si O Si O Hf Hf O Hf Hf Hf O O Hf Hf O O Hf Hf O Hf O O O O O O O Hf O Hf Hf O O O Hf O O O O O O Hf O O Hf O O O Hf O O O Hf O O O Hf O Hf O O O O O O O Hf Hf O Hf Hf O O O O Na O O O O O O O Na O O Tc O O O O Tc O Na O Tc Tc O Na Tc O O O O O O O Tc Na O Na", "tags": "000101010101000101100110101010011100000101101001111000110010110010111110122221212221221211212122211112212211221111111222222112211121212112212111111111111111111111111111111111111111", "positions_angstrom": [[4.192, 7.309, 6.183], [10.113, 2.678, 6.859], [5.676, 0.878, 5.061], [4.636, 3.848, 11.549], [7.445, 2.252, 6.567], [4.404, 6.528, 12.264], [2.158, 2.069, 6.338], [5.587, 7.55, 12.835], [2.629, 6.923, 5.956], [1.418, 2.582, 13.334], [1.363, 6.406, 8.284], [2.752, 5.443, 10.492], [7.486, 5.762, 8.518], [6.693, 7.176, 8.404], [5.198, 10.013, 5.88], [8.131, 0.338, 9.683], [8.448, 8.192, 6.317], [7.784, 5.453, 10.074], [9.2, 7.574, 11.134], [10.499, 6.681, 5.916], [5.989, 3.708, 5.193], [0.719, 0.998, 10.034], [1.281, 7.662, 10.408], [3.377, 1.341, 7.133], [0.444, 9.48, 11.986], [1.363, 6.176, 6.656], [0.058, 0.454, 11.42], [5.959, 2.256, 5.944], [2.572, 2.622, 10.769], [1.162, 3.162, 7.019], [6.44, 9.789, 6.902], [8.975, 5.241, 12.396], [1.445, 6.138, 9.866], [6.616, 0.319, 10.247], [8.837, 1.728, 7.164], [5.156, 6.067, 5.824], [8.263, 9.516, 8.72], [6.666, 4.734, 7.564], [5.213, 7.354, 9.021], [0.094, 5.262, 12.231], [4.788, 8.552, 5.277], [4.484, 0.916, 11.377], [5.064, 5.964, 9.823], [4.737, 2.256, 7.044], [5.51, 9.171, 12.316], [1.644, 3.34, 8.575], [6.424, 5.077, 5.97], [5.374, 10.023, 10.931], [5.588, 7.655, 14.385], [3.027, 2.405, 13.152], [0.861, 4.075, 13.022], [8.926, 6.031, 7.834], [8.643, 1.626, 8.772], [3.774, 10.405, 6.55], [3.842, 2.397, 11.718], [8.192, 6.3, 11.412], [4.245, 7.67, 7.781], [7.83, 5.786, 5.469], [5.021, 8.766, 9.899], [1.404, 4.589, 6.333], [0.584, 6.758, 12.721], [0.229, 7.922, 11.606], [8.938, 6.659, 6.324], [8.978, 0.225, 6.552], [0.492, 1.5, 12.577], [2.813, 1.052, 8.631], [0.304, 5.21, 10.596], [1.869, 2.002, 9.505], [8.992, 0.368, 11.055], [4.233, 5.406, 11.111], [6.902, 6.916, 12.106], [8.029, 9.513, 7.109], [1.574, 9.855, 23.167], [10.314, 1.762, 26.433], [5.066, 9.596, 25.332], [1.568, 8.157, 26.857], [6.815, 1.761, 26.434], [10.346, 6.072, 22.819], [10.314, 7.012, 26.432], [5.994, 8.543, 18.79], [3.316, 8.479, 25.04], [8.564, 9.599, 25.336], [3.316, 7.008, 26.429], [5.19, 1.53, 14.828], [1.562, 5.716, 26.799], [1.565, 4.345, 25.331], [8.585, 3.346, 21.562], [8.56, 5.718, 26.806], [1.596, 3.331, 21.563], [1.573, 1.869, 22.958], [8.566, 2.911, 26.86], [8.607, 4.601, 23.201], [6.816, 3.231, 25.044], [1.747, 4.367, 16.812], [8.566, 8.16, 26.86], [5.064, 8.157, 26.858], [8.564, 4.348, 25.334], [1.203, 1.786, 17.839], [6.793, 6.046, 22.862], [6.758, 0.566, 22.677], [8.605, 9.806, 23.135], [3.315, 3.229, 25.039], [5.063, 2.908, 26.858], [3.364, 0.693, 22.707], [8.56, 0.469, 26.808], [10.303, 0.509, 24.849], [6.622, 2.74, 16.896], [5.812, 0.575, 18.688], [1.568, 2.907, 26.857], [3.311, 0.504, 24.847], [1.719, 8.687, 21.404], [3.058, 7.304, 21.046], [9.639, 5.662, 18.404], [4.965, 3.374, 21.546], [10.307, 2.225, 21.164], [8.308, 0.877, 18.68], [8.514, 1.822, 22.922], [1.566, 9.595, 25.332], [10.314, 8.483, 25.044], [6.81, 0.508, 24.848], [1.562, 0.466, 26.801], [5.065, 4.346, 25.331], [3.312, 5.754, 24.847], [6.999, 9.738, 21.117], [3.272, 2.189, 21.072], [6.815, 7.009, 26.433], [6.809, 5.758, 24.846], [3.373, 6.154, 22.652], [3.175, 9.95, 16.937], [7.286, 9.661, 16.716], [5.066, 0.466, 26.804], [1.474, 7.214, 22.96], [6.816, 8.482, 25.045], [5.051, 4.612, 23.228], [10.303, 5.758, 24.847], [6.981, 2.291, 18.991], [10.306, 0.749, 22.732], [10.315, 3.233, 25.044], [3.315, 1.759, 26.431], [8.64, 8.681, 21.283], [5.065, 5.715, 26.802], [1.249, 8.121, 16.389], [8.553, 7.164, 22.673], [3.146, 10.042, 21.103], [5.618, 6.523, 16.227], [1.567, 6.633, 18.651], [5.208, 7.098, 22.622], [6.832, 2.062, 21.046], [10.514, 7.194, 20.715], [5.066, 9.929, 23.204], [6.964, 5.468, 17.765], [8.076, 3.922, 19.55], [3.379, 4.99, 18.718], [8.588, 8.936, 19.117], [3.31, 4.651, 21.315], [5.134, 2.787, 15.982], [7.688, 6.662, 20.194], [5.094, 1.887, 22.872], [10.336, 9.824, 21.199], [1.721, 9.088, 19.064], [6.693, 5.421, 19.458], [4.996, 4.321, 15.253], [3.488, 0.802, 19.091], [1.463, 4.617, 23.159], [7.138, 9.755, 18.406], [0.859, 2.923, 16.625], [10.225, 4.817, 21.22], [4.966, 8.619, 20.973], [2.441, 8.522, 17.518], [3.857, 2.581, 17.096], [6.706, 4.661, 21.408], [3.71, 7.335, 17.496], [9.71, 3.279, 16.693], [5.197, 6.208, 19.667], [5.458, 3.727, 19.433], [1.214, 2.259, 14.941], [10.868, 5.767, 19.504], [5.711, 9.789, 14.871], [1.254, 4.202, 19.496], [10.383, 0.165, 19.074]]}, "run_times": ["melt and quench of 2 cells with the learned potential PET-MAD, 64 runs (180 atoms): 3,535 to 6,091 s each on 4 vCPUs (AMD EPYC).", "r²SCAN relaxation, 128 runs (180 atoms): 208 to 1,401 s each on 16 vCPUs (AMD EPYC, Intel Xeon).", "HSE06 single point (180 atoms): 2,008 s on 16 vCPUs (AMD EPYC)."]}